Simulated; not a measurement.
{"formula": "CaZn3O4", "space_group": "Cm", "property": "point defect", "of": {"defect": "Ca vacancy"}, "method": {"name": "r²SCAN supercell at one k-point, searched from several starting structures in PBEsol, corrected for its size, and set against HSE06's band edges", "program": "VASP 6.6.1, with our DFT code for the band edges and the permittivity, and pydefect 0.10.1 for the correction", "known_error": "This sort of defect wasn't checked systematically, but donors' levels deeper than 0.1 eV were 0.4 eV from measured ones on average, and anion vacancies' 0.6 eV, and localised holes were up to 0.8 eV too deep; formation energies were 0.5 eV off for Schottky and Frenkel pairs, nearly all in halides, and a like calculation of neutral oxygen vacancies was 0.8 eV off."}, "notes": ["Charges from +4 to −2 were calculated, in a supercell of 72 atoms whose images lie 10.1 Å apart. There, at one mean-value k-point, away from Γ, VASP relaxed 49 defect structures with PBEsol, and then, with r²SCAN, the best at each charge that the defect held. A relaxation stops, often at its first step in the second functional, once it is predicted to gain under 4 meV more in the first or 8 meV in the second, and that gain is counted. One that runs out of steps may have up to 50 meV left. The size correction (after Kumagai and Oba) uses a static permittivity of 8.8 to 9.5 by axis.", "At a charge of 0 or above, the vacancy's holes can bond the anions around it in many ways. So further starting structures brought those anions together, or moved one towards the empty site. The most promising new structures, if any, were also relaxed in r²SCAN, and count where it finds them clearly lower. A still lower one isn't ruled out.", "The remaining notes are on the crystal's structure and ground state.", "The gap of an oxide of Zn, Cd, In or tetravalent Sn in r²SCAN is often half the real one."], "caution": "Some of these results are doubtful; see the notes after them.", "structure": {"cell": {"a": 12.103, "b": 3.374, "c": 5.784, "beta": 117.89}, "sites": [["Ca", "2a", 0, 0, 0], ["Zn", "2a", 0.2402, 0, 0.8913], ["Zn", "2a", 0.5006, 0, 0.4877], ["Zn", "2a", 0.7557, 0, 0.4133], ["O", "2a", 0.0552, 0, 0.6887], ["O", "2a", 0.3087, 0, 0.2922], ["O", "2a", 0.5742, 0, 0.2545], ["O", "2a", 0.7935, 0, 0.7895]], "relaxed_in": "r²SCAN", "starting_structure": "a calculated one from the Alexandria database"}, "values": {"host_band_gap_eV": 3.02, "stable_charges": null, "transition_levels": [{"charges": "+3/+2", "above_valence_band_eV": null, "below_conduction_band_eV": null}, {"charges": "+2/+1", "above_valence_band_eV": null, "below_conduction_band_eV": null}, {"charges": "+1/0", "above_valence_band_eV": null, "below_conduction_band_eV": null}, {"charges": "0/-1", "above_valence_band_eV": null, "below_conduction_band_eV": null}, {"charges": "-1/-2", "above_valence_band_eV": null, "below_conduction_band_eV": null}], "formation_energy_with_fermi_level_at_valence_band_top_eV": {"+4": 1.23, "+3": null, "+2": 1.13, "+1": null, "0": null, "-1": null, "-2": null}, "formation_energy_with_fermi_level_in_mid_gap_eV": null, "growth_for_these_energies": {"favours_the_defect": "most", "chemical_potentials_from_elements_at_0_K_eV": {"Ca": -5.34}, "in_equilibrium_with": ["the phases into which the crystal would decompose, in its place", "O₂ gas at 1000 K and 1 bar", "solid CaO from the Materials Project"]}, "opposite_growth": {"chemical_potentials_from_elements_at_0_K_eV": {"Ca": -3.17}, "in_equilibrium_with": ["the phases into which the crystal would decompose, in its place", "elemental Zn", "solid CaO from the Materials Project", "solid ZnO from the Materials Project"], "adds_to_formation_energy_eV": 2.17}, "unpaired_electrons": {"+3": 1, "+2": 0, "+1": 1, "0": null, "-1": null, "-2": null}}, "ground_state": {"method": "r²SCAN", "program": "our DFT code", "energy_above_hull_meV_per_atom": 100, "magnetic_order": "none"}, "notes_on_the_results": {"notes": ["Aligned by the mean electrostatic potential, HSE06's valence-band top lies 0.85 eV below r²SCAN's, and its conduction-band bottom 0.36 eV above r²SCAN's, whose gap is 1.81 eV with the supercell's settings. Unless it is said below, a deep level stays put while those edges move, so its depth changes by that edge's shift.", "The level (0/−1) isn't settled, since if the localised hole comes out too deep, it comes out too near the valence band. At the level (−1/−2) the hole is localised on a single O (one with 1 Ca and 2 Zn neighbours). Its energy is taken from the orbital that it empties, in the distorted cell with that orbital filled, since r²SCAN would spread it out, and moves with the valence-band top from r²SCAN to HSE06.", "At a charge of −2, its 4 nearest O (at first 2.14 to 2.21 Å away) move about 0.05 Å inwards. At a charge of 0, its 4 nearest O (at first 2.14 to 2.21 Å away) move by up to 0.1 Å outwards and 0.6 Å inwards, and two O have formed a bond of 1.52 Å. At a charge of +1, with one unpaired electron and 62% of the atoms' spin on two O, its 4 nearest O (at first 2.14 to 2.21 Å away) move by up to 0.6 Å inwards, and two O have formed a bond of 1.51 Å. At a charge of +2, one O atom nearby moves 2.5 Å, into the empty site, and then has 2 O at 1.45 Å. At a charge of +3, with one unpaired electron and 46% of the atoms' spin on one O, one O atom nearby moves 2.4 Å, into the empty site, and then has 2 O at 1.43 Å. At a charge of −1 the defect has the localised hole. 60% of its orbital is on one O, with 18% on another O nearby. The first O's 2 bonds to Zn, of 1.87 Å, lengthen by 0.06 Å, and its bond to Ca, of 2.09 Å, lengthens by 0.12 Å.", "At a charge of +4 it or the atoms near it can rearrange, but the best such structure that was found seems to miss being stable by 0.51 eV (which isn't settled) where it comes nearest: one O atom nearby moves 2.0 Å, into the empty site, and then has 2 O at 1.42 to 1.49 Å, while one other O atom moves 1.6 Å towards the site, and 4 atoms have between them formed 3 O–O bonds of 1.42 to 1.49 Å.", "These energies put the crystal 100 meV per atom above its competing phases of other formulas, so it is taken as level with them, which narrows the chemical potentials' range or fixes them.", "This method gives each carrier all of its band edge's move from r²SCAN to HSE06, or none of it, though a carrier may really take a part. Carriers that several atoms near the defect share are given none, which may leave the calculated state too low at a charge of +3 and +1. So the energy at a charge of +3 or +1 turns on that, and isn't settled. That leaves the list of stable charges and the levels (+3/+2), (+2/+1) and (+1/0) unsettled.", "With the Fermi level at the conduction-band bottom, Zn on Ca's site and a distant vacancy of Zn together seem to cost less, so there this vacancy may turn into such a pair. By this method a hole also traps itself in the perfect crystal, by 0.20 eV, so no more than the rest of its depth binds it to the defect.", "These numbers aren't settled, and are only for information. The charges that came out stable are +3, +2, +1, 0, −1 and −2. With the Fermi level at the valence-band top, the formation energy came out at 0.72 eV at a charge of +3 and 1.96 eV at +1.", "O₂ is taken as no richer than at 1000 K and 1 bar, and all else is at 0 K. No growth is in equilibrium with so unstable a crystal. Its own atoms' chemical potentials are on average 0.10 eV higher than those that are used, and one element's may be many times that, which would shift the formation energies, but not the levels.", "The size correction reaches 2.4 eV, so the energy at a charge of +4 is less sure. Only the nearest neighbours are listed, so longer bonds may be left out. HSE06 often makes so wide a gap too narrow, by a few tenths of an eV or, in the widest, by over 2 eV, so levels may lie further from one edge or both than is given, and one just inside the true gap may be missed. The edges' error also passes into the formation energies of charged states, and of those with a shallow or localised carrier.", "Separate calculations, on this crystal or similar ones, suggest that, at a charge of 0, −1 or −2, the vacancy may have a lower structure than this search found, in which an atom of another element has left its own site for the empty one. So the values that this is estimated to change most aren't given, and others may be off by some tenths of an eV. The other values and notes are for the structures that were found, which may persist behind a barrier that wasn't calculated.", "The remaining notes are on the crystal's structure and ground state.", "Learned potentials relaxed some other structures of this formula and put them higher, and DFT didn't calculate them, so one may still be lower."]}, "run_times": {"this_property": ["Our DFT code, r²SCAN single point (8 atoms, 96 k-points): 8 s on 4 vCPUs (AMD EPYC).", "Our DFT code, HSE06 single point with band energies (8 atoms, 108 k-points, bands at 1 k-point): 39 s on 16 vCPUs (AMD EPYC).", "Our DFT code, r²SCAN single point with band energies (8 atoms, 225 k-points, bands at 4 k-points): 11 s on 4 vCPUs (AMD EPYC).", "Our DFT code, r²SCAN DFPT Γ-point phonons, permittivity and Born charges with their ground state (8 atoms, 135 k-points, further k-points of its own for the field's response): 37 s on 16 vCPUs (AMD EPYC).", "pydefect, finite-size charge corrections, 59 runs: 2 to 4 s each on 4 vCPUs (Intel Xeon), summing to 2.1 min.", "Its runs, timed or not, include those on the perfect crystal, and any on an element, but not those behind its hull of competing phases."]}}